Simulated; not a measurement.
{"formula": "Ba3VO5", "space_group": "P4/ncc", "property": "altermagnetism and spin splitting", "method": {"name": "r²SCAN+U (U = 1 eV on V)", "program": "dft", "known_error": "Its classing of a given order agreed with a second analysis for all 137 antiferromagnets in our tests, and r²SCAN overstated the largest splitting by 40% in the one metal that we set against photoemission (Yang et al., arXiv:2405.12575)."}, "notes": ["These values belong to the calculated collinear order, which may well not be the real one, and another order would have others.", "The splittings leave out spin–orbit coupling, and are between each band and the same band of the other spin at its k-point. Bands are paired in order of energy, which understates a splitting where they cross.", "A mean splitting is over a k-mesh with points where symmetry allows no splitting, which in our tests made it typically 5% too low, and can hide most of a small one.", "The remaining notes are on the crystal's structure and ground state.", "r²SCAN+U can choose the wrong magnetic order, or give one to a crystal that really has none.", "A U can give moments to a compound with one d electron that really has none, as it does the metal SrVO₃, and VO₂, whose ions really pair."], "caution": "Some of these results are doubtful; see the notes after them.", "structure": {"origin_choice": 2, "cell": {"a": 7.287, "c": 11.93}, "sites": [["Ba", "4c", 0.25, 0.25, -0.0037], ["Ba", "8f", 0.0685, 0.9315, 0.25], ["V", "4b", 0.75, 0.25, 0], ["O", "4c", 0.25, 0.25, 0.2778], ["O", "16g", 0.0992, 0.6327, 0.4056]], "relaxed_in": "r²SCAN+U (U = 1 eV on V)", "starting_structure": "a guess, made by putting other elements into another crystal's structure, and relaxing or resizing it with learned potentials"}, "values": {"is_altermagnet": true, "largest_spin_moment_within_a_sphere_μB": 0.72, "wave_type": "g", "mean_splitting_in_the_top_1_eV_of_filled_states_eV": 0.0, "mean_splitting_in_the_bottom_1_eV_of_empty_states_eV": 0.002, "largest_splitting_in_those_filled_states_eV": 0.001, "is_clearly_below_other_sorts_of_order": false, "best_other_order_less_best_altermagnet_meV_per_magnetic_atom": 0.1}, "ground_state": {"method": "r²SCAN+U", "program": "dft", "energy_above_hull_meV_per_atom": 0, "magnetic_order": "antiferromagnetic", "kind_of_order_is_decided_in_this_method": false}, "notes_on_the_results": {"notes": ["In the calculated order, spins are parallel out to 5.15 Å, and opposed in all of the V–V pairs at 5.97 Å and in none at 7.29 Å. The real crystal's pattern can be another.", "It is an altermagnet, of g-wave type. No translation or inversion takes one spin's atoms to the other's, but a twofold rotation does. So the two spins' bands are split, with a sign that changes across four surfaces through Γ. Of the orders that were searched, the best that isn't an altermagnet lies within 0.5 meV per V of it, which is too close to rank. That compares the best order of each sort on the structure and k-points of the search's rougher runs, and so leaves out what each gains by relaxing. An order that alternates from cell to cell is no altermagnet. For each of the 5 distinct ways to double the cell, the one that is most like this order was also run, with no atom moved from this order's own relaxed structure. The lowest of those, which alternates across the (001) planes, lies within 0.5 meV per V of it, which is too close to rank. The energy that is given for the best other order counts the lowest of the doubled cells too.", "The remaining notes are on the crystal's structure and ground state.", "The magnetic order is undecided, since the lowest states are too close to rank with confidence.", "The gap depends on the order: in r²SCAN+U and on the same k-points, another state, with a net moment of 0.5 μB per formula unit, has a gap that is 0.08 eV narrower."]}, "run_times": {"this_property": ["r²SCAN+U single point, 6 runs (spin-polarised): from 22 s (36 atoms, 32 k-points) to 59 s (72 atoms, 16 k-points) on 16 vCPUs (AMD EPYC), summing to 3.8 min."]}}